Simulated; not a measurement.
{"formula": "C26H42Si2", "space_group": "P-1", "property": "electric field gradients and quadrupole couplings", "method": {"name": "r²SCAN+rVV10", "program": "dft", "known_error": "In our tests on 74 crystals, 83 quadrupole couplings of various elements lay typically 10% from the measured ones, and within 25% four times in five, though small ones can be far off."}, "notes": ["The gradients are for atoms at rest. Vzz is the tensor's principal value of largest size. A coupling is the size of eQVzz/h, for the isotope's tabulated quadrupole moment Q (Stone, IAEA, INDC(NDS)-0833, 2021). A site's number counts its element's sites in the structure's order.", "Our tests had no ²H. Where water or a CH₃, NH₃ or NH₄ group turns, a measured coupling is an average, and can be far smaller.", "The remaining notes are on the crystal's structure and ground state.", "In a crystal of molecules, the gap in r²SCAN+rVV10 was typically 35 to 45% narrower than by G₀W₀ in our tests."], "values": {"sites": {"Si": {"Vzz_1e21_V_per_m2": 4.53, "asymmetry": 0.06}, "C1": {"Vzz_1e21_V_per_m2": 0.6, "asymmetry": 0.31}, "C2": {"Vzz_1e21_V_per_m2": -3.9, "asymmetry": 0.02}, "C3": {"Vzz_1e21_V_per_m2": -1.08, "asymmetry": 0.41}, "C4": {"Vzz_1e21_V_per_m2": 0.71, "asymmetry": 0.14}, "C5": {"Vzz_1e21_V_per_m2": -1.17, "asymmetry": 0.39}, "C6": {"Vzz_1e21_V_per_m2": -2.12, "asymmetry": 0.07}, "C7": {"Vzz_1e21_V_per_m2": 0.61, "asymmetry": 0.05}, "C8": {"Vzz_1e21_V_per_m2": 0.62, "asymmetry": 0.19}, "C9": {"Vzz_1e21_V_per_m2": -1.74, "asymmetry": 0.0}, "C10": {"Vzz_1e21_V_per_m2": -1.17, "asymmetry": 0.19}, "C11": {"Vzz_1e21_V_per_m2": 0.67, "asymmetry": 0.21}, "C12": {"Vzz_1e21_V_per_m2": 0.66, "asymmetry": 0.11}, "C13": {"Vzz_1e21_V_per_m2": -1.59, "asymmetry": 0.03}, "H1": {"Vzz_1e21_V_per_m2": 2.75, "asymmetry": 0.02, "Vzz_axis": "towards a neighbouring C", "isotope": "2H", "quadrupole_coupling_size_MHz": 0.19, "highest_NQR_line_MHz": 0.144}, "H2": {"Vzz_1e21_V_per_m2": 2.82, "asymmetry": 0.03, "Vzz_axis": "towards a neighbouring C", "isotope": "2H", "quadrupole_coupling_size_MHz": 0.195, "highest_NQR_line_MHz": 0.147}, "H3": {"Vzz_1e21_V_per_m2": 2.67, "asymmetry": 0.03, "Vzz_axis": "towards a neighbouring C", "isotope": "2H", "quadrupole_coupling_size_MHz": 0.184, "highest_NQR_line_MHz": 0.14}, "H4": {"Vzz_1e21_V_per_m2": 2.82, "asymmetry": 0.03, "Vzz_axis": "towards a neighbouring C", "isotope": "2H", "quadrupole_coupling_size_MHz": 0.195, "highest_NQR_line_MHz": 0.147}, "H5": {"Vzz_1e21_V_per_m2": 2.69, "asymmetry": 0.04, "Vzz_axis": "towards a neighbouring C", "isotope": "2H", "quadrupole_coupling_size_MHz": 0.186, "highest_NQR_line_MHz": 0.141}, "H6": {"Vzz_1e21_V_per_m2": 2.78, "asymmetry": 0.03, "Vzz_axis": "towards a neighbouring C", "isotope": "2H", "quadrupole_coupling_size_MHz": 0.192, "highest_NQR_line_MHz": 0.145}, "H7": {"Vzz_1e21_V_per_m2": 2.78, "asymmetry": 0.02, "Vzz_axis": "towards a neighbouring C", "isotope": "2H", "quadrupole_coupling_size_MHz": 0.192, "highest_NQR_line_MHz": 0.145}, "H8": {"Vzz_1e21_V_per_m2": 2.77, "asymmetry": 0.02, "Vzz_axis": "towards a neighbouring C", "isotope": "2H", "quadrupole_coupling_size_MHz": 0.191, "highest_NQR_line_MHz": 0.145}, "H9": {"Vzz_1e21_V_per_m2": 2.8, "asymmetry": 0.03, "Vzz_axis": "towards a neighbouring C", "isotope": "2H", "quadrupole_coupling_size_MHz": 0.193, "highest_NQR_line_MHz": 0.146}, "H10": {"Vzz_1e21_V_per_m2": 2.81, "asymmetry": 0.03, "Vzz_axis": "towards a neighbouring C", "isotope": "2H", "quadrupole_coupling_size_MHz": 0.194, "highest_NQR_line_MHz": 0.147}, "H11": {"Vzz_1e21_V_per_m2": 2.77, "asymmetry": 0.03, "Vzz_axis": "towards a neighbouring C", "isotope": "2H", "quadrupole_coupling_size_MHz": 0.191, "highest_NQR_line_MHz": 0.145}, "H12": {"Vzz_1e21_V_per_m2": 2.8, "asymmetry": 0.03, "Vzz_axis": "towards a neighbouring C", "isotope": "2H", "quadrupole_coupling_size_MHz": 0.193, "highest_NQR_line_MHz": 0.146}, "H13": {"Vzz_1e21_V_per_m2": 2.78, "asymmetry": 0.03, "Vzz_axis": "towards a neighbouring C", "isotope": "2H", "quadrupole_coupling_size_MHz": 0.192, "highest_NQR_line_MHz": 0.146}, "H14": {"Vzz_1e21_V_per_m2": 2.75, "asymmetry": 0.02, "Vzz_axis": "towards a neighbouring C", "isotope": "2H", "quadrupole_coupling_size_MHz": 0.19, "highest_NQR_line_MHz": 0.144}, "H15": {"Vzz_1e21_V_per_m2": 2.81, "asymmetry": 0.03, "Vzz_axis": "towards a neighbouring C", "isotope": "2H", "quadrupole_coupling_size_MHz": 0.194, "highest_NQR_line_MHz": 0.147}, "H16": {"Vzz_1e21_V_per_m2": 2.8, "asymmetry": 0.03, "Vzz_axis": "towards a neighbouring C", "isotope": "2H", "quadrupole_coupling_size_MHz": 0.193, "highest_NQR_line_MHz": 0.146}, "H17": {"Vzz_1e21_V_per_m2": 2.82, "asymmetry": 0.03, "Vzz_axis": "towards a neighbouring C", "isotope": "2H", "quadrupole_coupling_size_MHz": 0.195, "highest_NQR_line_MHz": 0.148}, "H18": {"Vzz_1e21_V_per_m2": 2.81, "asymmetry": 0.03, "Vzz_axis": "towards a neighbouring C", "isotope": "2H", "quadrupole_coupling_size_MHz": 0.194, "highest_NQR_line_MHz": 0.147}, "H19": {"Vzz_1e21_V_per_m2": 2.7, "asymmetry": 0.04, "Vzz_axis": "towards a neighbouring C", "isotope": "2H", "quadrupole_coupling_size_MHz": 0.187, "highest_NQR_line_MHz": 0.142}, "H20": {"Vzz_1e21_V_per_m2": 2.77, "asymmetry": 0.02, "Vzz_axis": "towards a neighbouring C", "isotope": "2H", "quadrupole_coupling_size_MHz": 0.191, "highest_NQR_line_MHz": 0.145}, "H21": {"Vzz_1e21_V_per_m2": 2.78, "asymmetry": 0.02, "Vzz_axis": "towards a neighbouring C", "isotope": "2H", "quadrupole_coupling_size_MHz": 0.192, "highest_NQR_line_MHz": 0.145}}}, "structure": {"cell": {"a": 7.101, "b": 8.608, "c": 11.03, "alpha": 104.39, "beta": 100.37, "gamma": 98.17}, "sites": [["Si", "2i", 0.1344, 0.1353, 0.2911], ["C", "2i", 0.0535, 0.7524, 0.5023], ["C", "2i", 0.057, 0.0497, 0.7825], ["C", "2i", 0.0757, 0.2838, 0.196], ["C", "2i", 0.126, 0.672, 0.8057], ["C", "2i", 0.1364, 0.1996, 0.4682], ["C", "2i", 0.1784, 0.1752, 0.8398], ["C", "2i", 0.2352, 0.4382, 0.2352], ["C", "2i", 0.3133, 0.3327, 0.5468], ["C", "2i", 0.3122, 0.3097, 0.9045], ["C", "2i", 0.3703, 0.0698, 0.2657], ["C", "2i", 0.3796, 0.0291, 0.1242], ["C", "2i", 0.4021, 0.9244, 0.318], ["C", "2i", 0.435, 0.4329, 0.9663], ["H", "2i", 0.0543, 0.7391, 0.4011], ["H", "2i", 0.0697, 0.6355, 0.5209], ["H", "2i", 0.0758, 0.2152, 0.0975], ["H", "2i", 0.131, 0.5916, 0.7131], ["H", "2i", 0.1512, 0.0885, 0.4982], ["H", "2i", 0.1604, 0.6065, 0.8775], ["H", "2i", 0.1826, 0.8431, 0.5606], ["H", "2i", 0.2068, 0.5132, 0.1696], ["H", "2i", 0.2418, 0.7799, 0.8288], ["H", "2i", 0.2393, 0.5135, 0.3316], ["H", "2i", 0.2557, 0.9335, 0.0647], ["H", "2i", 0.3079, 0.4482, 0.5229], ["H", "2i", 0.2966, 0.8142, 0.2596], ["H", "2i", 0.3178, 0.3565, 0.6496], ["H", "2i", 0.379, 0.1352, 0.0868], ["H", "2i", 0.3807, 0.4109, 0.2339], ["H", "2i", 0.3858, 0.944, 0.4169], ["H", "2i", 0.4513, 0.2982, 0.5315], ["H", "2i", 0.4879, 0.175, 0.3198], ["H", "2i", 0.452, 0.1011, 0.6853], ["H", "2i", 0.5124, 0.9834, 0.1108]], "relaxed_in": "r²SCAN+rVV10", "starting_structure": "a measured one from the Crystallography Open Database"}, "ground_state": {"method": "r²SCAN+rVV10", "program": "dft", "energy_above_hull_meV_per_atom": 172, "magnetic_order": "none"}, "notes_on_the_results": {"notes": ["The remaining notes are on the crystal's structure and ground state.", "Its volume ends 7% smaller than in the measured structure from which it began. The calculation leaves out thermal and zero-point expansion."]}, "run_times": {"this_property": ["r²SCAN+rVV10 single point with electric field gradients (70 atoms, 72 k-points): 27 s on 16 vCPUs (Intel Xeon)."]}}